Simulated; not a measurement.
{"formula": "LiScVCl6", "space_group": "P-31c", "property": "magnetocrystalline anisotropy and orbital moments", "method": {"name": "r²SCAN with spin–orbit coupling, in the projected form, by second variation", "program": "dft", "known_error": "On insulators with first-row d³ or high-spin d⁵ ions in our tests, it missed the measured anisotropy by up to 0.35 meV per magnetic atom. On eight of those in the DFT code, second variation missed by up to 0.13 meV, which was half of that crystal's measured value, and gave the wrong sign for one with a tiny anisotropy. r²SCAN has no unique form for spins that can tilt. On 60 random magnets with small cells, in the DFT code but with older PAW data and coarser k-meshes, the spin–orbit part in its multicollinear form, which we trust less, differed from the projected form's by a median of 21%, and had the other sign for 6. In the projected form, second variation came within 10% of self-consistent runs for 56 of the 58 of those that had both."}, "notes": ["These values belong to the calculated collinear order, which may well not be the real one, and another order would have others.", "The anisotropy is for 0 K, and includes the dipolar energy. We haven't tested the orbital moments against measurements.", "The remaining notes are on the crystal's structure and ground state.", "In our tests on five chlorides and bromides, the gap in r²SCAN with a U was up to 1.5 eV too narrow.", "r²SCAN+U can choose the wrong magnetic order, or give one to a crystal that really has none."], "caution": "Some of these results are doubtful; see the notes after them.", "structure": {"cell": {"a": 6.276, "c": 11.693}, "sites": [["Li", "2b", 0, 0, 0], ["Sc", "2c", "1/3", "2/3", 0.25], ["V", "2d", "2/3", "1/3", 0.25], ["Cl", "12i", -0.0004, 0.3447, 0.6292]], "relaxed_in": "r²SCAN+U (U = 1 eV on V)", "starting_structure": "a calculated one from the Alexandria database"}, "values": {"anisotropy_constant_MJ_per_m3": 0.011, "anisotropy_energy_meV_per_magnetic_atom": 0.013, "easy_axis": "c", "direction_is_clear_of_the_known_error": false, "spin_magnetisation_T": 0.18, "orbital_moments_μB": {"spins along c": {"V": -0.023}, "spins along [1 −1 0]": {"V": -0.023}}}, "ground_state": {"method": "r²SCAN+U", "program": "dft", "energy_above_hull_meV_per_atom": 13, "magnetic_order": "ferromagnetic", "kind_of_order_is_decided_in_this_method": false}, "notes_on_the_results": {"notes": ["Spin–orbit coupling is added to the collinear state by second variation. In r²SCAN the spin moments within atomic spheres are V 2.45 μB. This calculation leaves out the U, so its moments and gap differ from the ground state's. Without spin–orbit coupling, and on a rough k-mesh, the gap is about 1.8 eV.", "The easy axis comes out as c. Spins at right angles to it, along [1 −1 0], cost 0.0134 meV per magnetic atom more, so K = 0.0108 MJ/m³. K is less than semilocal functionals usually miss by in an insulator, so which direction is easier isn't settled.", "In meV per magnetic atom, the energy along [1 −1 0] less that along c is made of +0.0151 from spin–orbit coupling in second variation and −0.0017 from the dipolar fields between the atoms (without a sample's shape). Half the change in each element's spin–orbit energy is Li +0.0000, Sc −0.0017, V +0.0133, Cl +0.0036. That splits what two elements cause together equally between them, and would add up to the first part if second order were exact.", "Orbital moments are means over a site's atoms, projected on orthogonalised (Löwdin) atomic orbitals, in second variation, and positive where parallel to the atom's spin.", "The anisotropy field 2|K|/M would be 0.155 T and the hardness 0.66, but no field, magnetic hardness or energy product is given as a value, since K's sign isn't settled.", "The dipolar part is summed over the spin density of the run without spin–orbit coupling. It leaves out each atom's field on itself, taking an atom to be all the points that lie nearest to it. With touching spheres as the atoms, it would be −0.0011 meV per magnetic atom, in place of −0.0017.", "In its projected form, r²SCAN sees the spin density only along the direction that is being tested, so a tilt of the spins away from that direction has no exchange field.", "The finest k-mesh has 256 points, with a smearing of 0.05 eV. The directions are compared by their free energies at that smearing. The PAW data and the cutoff, of 429 eV, are the defaults of the DFT code.", "The remaining notes are on the crystal's structure and ground state.", "The magnetic order is undecided, since the lowest states are too close to rank with confidence."]}, "run_times": {"this_property": ["r²SCAN single point (18 atoms, 32 k-points, spin-polarised): 22 s on 4 vCPUs (Intel Xeon).", "NumPy and SciPy, dipolar sum over the spin density: 28 s on 4 vCPUs (Intel Xeon).", "r²SCAN single point with force-theorem magnetic anisotropy, continued from the converged state, 2 runs (18 atoms, 32 k-points, spin-polarised): 50 s and 2.7 min (256-point k-mesh for the non-self-consistent bands) on 4 vCPUs (Intel Xeon).", "Together these used 17 vCPU-minutes."]}}